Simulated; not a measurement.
{"formula": "Y3Ag3Zn8", "space_group": "Immm", "property": "Bader charges", "method": {"name": "r²SCAN, with Bader's analysis of the density", "program": "our DFT code", "known_error": "In our tests on over 100 crystals, our DFT code's and VASP's mean charges of an element differed by 0.01 e in the median, and by about 0.3 e at most, in perchlorates, where our DFT code's match a calculation with all the electrons."}, "notes": ["Sites are numbered by element in the order of the structure's list, and are given only where an element's atoms differ by 0.05 e or more.", "A Bader charge is not an oxidation state: in a salt it's usually smaller, and in an alloy it also counts how the atoms share the space.", "Our own script averages the atoms' charges, and gives any maximum of the density on a bond between two like atoms of a non-metal or metalloid to those atoms.", "Electrons between the atoms, as in an electride, count as an atom's unless the density has a maximum there."], "structure": {"cell": {"a": 4.365, "b": 8.859, "c": 13.181}, "sites": [["Y", "2a", 0, 0, 0], ["Y", "4i", 0, 0, 0.2999], ["Ag", "2d", 0.5, 0, 0.5], ["Ag", "4h", 0, 0.2067, 0.5], ["Zn", "8l", 0, 0.2766, 0.138], ["Zn", "8l", 0, 0.3613, 0.3314]], "relaxed_in": "r²SCAN", "starting_structure": "a calculated one from the Alexandria database"}, "values": {"mean_charges_e": {"Y": 1.67, "Ag": -0.54, "Zn": -0.42}, "charges_of_unlike_sites_e": {"Ag1": -0.49, "Ag2": -0.57, "Zn1": -0.36, "Zn2": -0.48}, "mean_basin_volumes_Å3": {"Y": 16.4, "Ag": 20.8, "Zn": 17.9}}, "ground_state": {"method": "r²SCAN", "program": "our DFT code", "energy_above_hull_meV_per_atom": 17, "magnetic_order": "none"}, "run_times": {"this_property": ["Our DFT code, r²SCAN single point with Bader charges (14 atoms, 400 k-points): 20 s on 16 vCPUs (AMD EPYC)."]}}